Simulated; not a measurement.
{"formula": "MgTa2O6", "space_group": "P321", "property": "spin–orbit splittings at the band edges", "method": {"name": "r²SCAN with spin–orbit coupling", "program": "dft", "known_error": "In our tests on 11 semiconductors with no atom heavier than tellurium, r²SCAN's split-off energies were typically 5% under the measured ones (in Carrier and Wei, arXiv:cond-mat/0403409), while its gaps are usually too narrow, and its spin splittings have had only one test against measurement (Sakano et al., arXiv:1205.3005)."}, "notes": ["The bands, and so the gap, were made self-consistent with spin–orbit coupling, with no atom moved.", "Coordinates of k are in the reciprocal axes of the conventional cell.", "The remaining notes are on the crystal's structure and ground state.", "In a wide-gap oxide of Ti, V, Nb, Ta, Mo or W, the gap in r²SCAN is typically 0 to 15% below the measured edge of absorption, by our tests."], "structure": {"cell": {"a": 8.681, "c": 4.549}, "sites": [["Mg", "1a", 0, 0, 0], ["Mg", "2d", "1/3", "2/3", 0.4937], ["Ta", "3e", 0.636, 0, 0], ["Ta", "3f", 0.301, 0, 0.5], ["O", "6g", 0.1017, 0.5414, 0.7379], ["O", "6g", 0.1095, 0.8793, 0.7647], ["O", "6g", 0.2109, 0.779, 0.2584]], "relaxed_in": "r²SCAN", "starting_structure": "a calculated one from the Alexandria database"}, "values": {"r²SCAN_gap_without_the_coupling_eV": 4.05, "r²SCAN_gap_with_the_coupling_eV": 4.03, "valence_top_at": "near k = (0, 0, 0.44)", "conduction_bottom_at": "near k = (0.33, 0.25, 0)", "valence_spin_splitting_meV": 3, "conduction_spin_splitting_meV": 4}, "measured": ["Measured on MgTa2O6 (P42/mnm): band gap 4.28 eV (absorption edge in optical transmission).", "Measured on MgTa2O6 (P42/mnm): optical gap 4.28 eV (at an unstated temperature, from the absorption edge in transmission, on a single crystal)."], "ground_state": {"method": "r²SCAN", "program": "dft", "energy_above_hull_meV_per_atom": 20, "magnetic_order": "none"}, "notes_on_the_results": {"notes": ["Without the coupling, the conduction edge at K has three levels within 203 meV. With it, the second pair of levels there lies 154 meV higher than the first, and the third 198 meV higher. The closest fit to one threefold level has a split-off energy of 69 meV, with the reverse of the coupling's sign in p orbitals. That doesn't count as a value, since unrelated levels can fit an energy so far under their spread by chance.", "Without the coupling, the valence edge isn't a threefold level that lies clear of the other bands, so it gets no split-off energy.", "Spins at the valence edge: the band's two branches lie 2.9 meV apart. The edge lies 0.086 Å⁻¹ from A, where time reversal makes them meet, and 29 meV higher than the band there. That is more than the splitting, so the edge has been moved by something else, and no linear coefficient describes it.", "Spins at the conduction edge: the band's two branches lie 3.7 meV apart. The edge lies 0.184 Å⁻¹ from M, where time reversal makes them meet, and 3.6 meV lower than the band there. Near M they part by 2αk, with α of 0.11 eV Å roughly along [2 1 −1], 0.06 roughly along [0 0 1], and next to nothing at right angles to both. But the edge lies in a direction in which they part far less, so it has been moved by something else, and no linear coefficient describes it.", "The remaining notes are on the crystal's structure and ground state.", "The crystal lies 20 meV per atom above another structure of this formula, one built by analogy with a form of CdTa₂O₆, in space group Pbcn.", "Another structure of this formula, a measured one (COD 2002433) in space group P4_2/mnm, lies 14 meV per atom below the crystal."]}, "run_times": {"this_property": ["r²SCAN+SOC single point with band energies (27 atoms, 36 k-points, with a search for the band edges over many further k-points): 68 s on 16 vCPUs (AMD EPYC)."]}}